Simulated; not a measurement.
{"formula": "VMoO5", "space_group": "P4/n", "property": "relaxed structure and ground state", "method": {"name": "r²SCAN", "program": "dft", "in_general": "The crystal is relaxed with density functional theory in a plane-wave PAW code, using r²SCAN, a meta-GGA functional, with spin. DFT starts from a learned potential's guess (PET-MAD or PET-OMat) where that lies near the starting structure, and from the starting structure too where the guess goes far. A few collinear magnetic orders are tried wherever a moment survives, and the relaxation keeps the starting symmetry unless such an order lowers it. All this is at 0 K, for perfectly ordered crystals, without zero-point energy, spin–orbit coupling, a Hubbard U or long-range dispersion forces."}, "values": {"volume_Å3_per_atom": 13.45, "density_g_per_cm3": 4.0, "formation_energy_eV_per_atom": -2.32, "cohesive_energy_eV_per_atom": 5.82, "band_gap_eV": 1.28, "least_direct_gap_eV": 1.28, "magnetic_order": "antiferromagnetic", "net_spin_moment_μB_per_formula_unit": 0.0, "largest_atomic_spin_moment_μB": 0.61}, "structure": {"origin_choice": 2, "cell": {"a": 6.588, "c": 4.34}, "sites": [["V", "2c", 0.25, 0.25, 0.34], ["Mo", "2a", 0.25, 0.75, 0], ["O", "2c", 0.25, 0.25, 0.7075], ["O", "8g", 0.0348, 0.7109, 0.7649]], "relaxed_in": "r²SCAN", "starting_structure": "a measured one from the Crystallography Open Database", "before_relaxation": {"space_group": "P4/n", "origin_choice": 2, "cell": {"a": 6.608, "c": 4.265}, "sites": [["V", "2c", 0.25, 0.25, 0.3395], ["Mo", "2a", 0.25, 0.75, 0], ["O", "2c", 0.25, 0.25, 0.7327], ["O", "8g", 0.0377, 0.7034, 0.7597]]}}, "measured": ["Measured at an unlisted temperature: a = 6.608 Å and c = 4.265 Å (Acta Chemica Scandinavica 20, 722, 1966; COD 1535988). The relaxed volume is 1.1% larger. In the measured cell, the relaxed fractional coordinates put every atom within 0.11 Å of its measured place."], "notes_on_the_results": {"notes": ["Relaxed VMoO₅: space group P4/n, 14 atoms in the primitive cell, 13.45 Å³ per atom, 4.00 g/cm³", "Neighbours: V has 5 O (1 at 1.59 and 4 at 1.95 Å) [VO₅ square pyramid]. Mo has 4 O at 1.77 Å [MoO₄ tetrahedron]. O1 has 1 V at 1.59 Å. O2 has 1 Mo at 1.77 Å and 1 V at 1.95 Å (Mo–O–V 153°). The shortest V–Mo distance is 3.61 Å.", "The strongest bonds, judged by their lengths, form layers, and the shortest contact between those is V–O at 2.74 Å.", "DFT ends in this structure both from the starting structure and from a learned potential's guess.", "Formation energy: −2.320 eV per atom, from bcc V (space group Im-3m), bcc Mo (space group Im-3m) and O₂ molecules.", "Magnetism: antiferromagnetic, with no net moment. Spins are opposed in all of the V–V pairs at 4.34 Å and in none at 4.86 Å. The spins form (001) layers 1.4 to 3.0 Å apart, two up and two down. The moments within atomic spheres, whose radii are about 0.4 of each atom's shortest bond and so grow with it, are V ±0.61, O1 ±0.09 μB.", "This is the lowest state found from nine collinear starts. On the structure relaxed from parallel spins, rougher runs with fewer k-points give the states these energies in meV per V, by the share of V–V pairs that are opposed: this order (all at 4.32 Å, none at 4.85 Å and none at 6.57 Å), −25; none at 4.32 Å, all at 4.85 Å and none at 6.57 Å, −24; none at 4.32 Å, half at 4.85 Å and half at 6.57 Å, −12.7; all at 4.32 Å, half at 4.85 Å and half at 6.57 Å, −12.6; parallel, 0. With each relaxed and with the full k-points, this state lies 28 meV per V below parallel spins. The list leaves out further states, from −11.9 up.", "Band gap (r²SCAN): 1.28 eV, direct. That is in the zone of the magnetic cell, which is twice as large as the crystal's primitive cell and folds its bands."]}, "run_times": {"this_calculation": ["r²SCAN single point, 9 runs: from 6 s (14 atoms, 48 k-points, spin-polarised) to 24 s (28 atoms, 36 k-points, spin-polarised, light settings) on 4 vCPUs, summing to 2.2 min.", "r²SCAN single point, 5 runs (spin-polarised): from 9 s to 15 s (both of those: 28 atoms, 32 k-points, light settings) on 16 vCPUs, summing to 57 s.", "r²SCAN relaxation, 7 runs: from 7 s (14 atoms, 192 k-points, 2 steps) to 27 s (14 atoms, 128 k-points, 12 steps) on 16 vCPUs (AMD EPYC), summing to 1.7 min.", "r²SCAN single point with band energies, 2 runs (28 atoms, 96 k-points, spin-polarised): 16 s (bands at 13 k-points) and 23 s (bands at 49 k-points) on 16 vCPUs (AMD EPYC).", "Together these used 61 vCPU-minutes."]}}